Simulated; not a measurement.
{"material": "amorphous SiO₂/largely crystalline HfO₂ with an oxide layer of 50% Ba and 50% In, at 3.6×10¹⁴ cations/cm²", "family": "thinner and thicker dipole layers between amorphous silica and largely crystalline hafnia", "design": {"dopant": "Ba", "codopant": "In", "share": 50, "cations": 4}, "added_cations_1e14_per_cm2": {"Ba": 1.81, "In": 1.81}, "method": "Learned potentials made this structure. NEP89 quenched the two films, and PET-MAD relaxed them, and then, with every mass set to 25 u, melted the middle of the stack at 5000 K, held it at 3200 K for 4.5 ps, cooled it to 1400 K in 9 ps and then to 100 K, and relaxed it. r²SCAN at 500 eV (PAW, Γ point, dipole correction) then relaxed it for up to 12 steps, towards 0.12 eV/Å. Atoms tagged 0 stayed where the potentials put them, and those tagged 2 moved as one body. The undoped stacks' and crystalline oxides' values were calculated beforehand in the DFT code, with the same PAW files. A threshold shift is the vacuum step of a blank, which is the same stack with a layer of HfO₂, less this stack's. The blank's layer has as many cations as this one. What HSE06 adds to the blank is taken from a blank with eight. No cell was tested for whether bonds still join the silica to the hafnia.", "check_against_measurements": "At this dose the method failed its check. With La, Al and Y, mean shifts from the blank were 0.165 V off, where predicting no shift gives 0.166, though the three came out in the measured order. From the stack with no layer, which wasn't the check's zero, they were 0.05 V off. The measured values were interpolated or scaled from other doses, and the other elements and quantities are unchecked at this one. No measured shift was compared for Ba. No measured shift was compared for In.", "limits": "There is no silicon channel, gate metal or fixed charge, and the layer was put at the interface by hand. The potentials have no explicit long-range electrostatics. PET-MAD's energies favour large dipoles more than r²SCAN's do, so it probably exaggerates differences between layers. The slab's free faces can set its gap. The melt's height is fixed by an assumed volume for each oxide, which the added thickness mostly repeats.", "note": "This is one small glass. Its step scatters from glass to glass by 0.6 to 1.2 V, depending on the layer, so only the mean of many is a prediction. A state's shares are as the DFT code divides it among the atoms, and another division would give other shares.", "zero_of_the_shifts": "The blank only adds HfO₂ to HfO₂, which should shift nothing, yet its vacuum step lies 0.21 ± 0.05 V from that of the stack with no layer, for an unknown cause. So the zero of these shifts is unsure by about that much, and those from the blank were mostly more negative than the measured ones.", "threshold_shift_of_all_cells_V": {"mean": -0.468, "standard_error": 0.082, "cells": 128, "mean_from_the_stack_with_no_layer": -0.255}, "r2SCAN": {"vacuum_step_hafnia_less_silica_eV": -0.962, "slab_gap_eV": 3.373, "highest_filled_state_shares": {"Si": 0.0, "O": 0.95, "Hf": 0.05, "Ba": 0.0, "In": 0.0}, "lowest_empty_state_shares": {"Si": 0.02, "O": 0.51, "Hf": 0.1, "Ba": 0.01, "In": 0.35}, "threshold_shift_V": -0.482, "largest_force_left_eV_per_angstrom": 0.117, "dopants": {"Ba": {"effective_coordination_number": 4.49, "oxygen_bond_angstrom": 2.691, "share_of_its_oxygens_on_Si": 0.25, "share_of_its_oxygens_on_Hf": 0.88}, "In": {"effective_coordination_number": 5.32, "oxygen_bond_angstrom": 2.188, "share_of_its_oxygens_on_Si": 0.17, "share_of_its_oxygens_on_Hf": 0.92}}, "Si_O_Si_bridges": 43, "oxygens_on_one_Si": 10, "O_O_bonds": 0}, "structure_from_the_learned_potentials": {"cell_angstrom": [10.5, 10.5, 28.0], "elements": "Si O O O O O O Si O Si O O Si O Si Si O O O O O O O Si O Si Si Si O Si O O Si O Si O O O Si Si O O O O O O Si Si O O O O O O Si Si O O O O O Si Si O O O O Si O Si O Si Hf O O Hf O O Hf Hf Hf O O Hf O O Hf O O O O O O Hf Hf O O Hf O O O O O O O O Hf O O Hf O O Hf Hf O O Hf O O O O O O Hf O Hf O O O Hf O O O Hf Hf Hf Hf O O O O O Hf Hf O Ba Ba O O O In O In", "tags": "111010101010111010011001010101100011111010010110000111001101001101000001211112221112221121212212111211121112221221221211222121111212212121212222111111111", "positions_angstrom": [[5.708, 3.77, 15.118], [2.566, 10.382, 11.352], [1.675, 5.711, 16.821], [4.388, 4.452, 6.114], [3.643, 8.592, 9.793], [7.135, 4.186, 6.047], [2.345, 2.309, 11.949], [8.097, 5.47, 6.422], [4.142, 3.903, 15.455], [2.338, 1.19, 5.858], [6.431, 1.123, 9.828], [5.652, 2.505, 7.491], [4.961, 7.672, 9.656], [7.407, 6.544, 9.877], [9.966, 5.23, 12.118], [0.326, 8.301, 8.483], [8.45, 8.153, 11.604], [5.387, 7.601, 8.092], [7.51, 8.94, 7.025], [6.921, 10.218, 12.168], [3.301, 5.918, 12.754], [2.685, 3.723, 7.826], [7.8, 0.941, 7.616], [1.509, 3.374, 11.026], [9.202, 10.196, 5.47], [6.418, 1.058, 11.419], [0.176, 9.542, 5.801], [3.87, 5.241, 11.367], [9.549, 5.746, 5.722], [3.353, 1.275, 11.161], [9.9, 6.118, 10.771], [5.148, 8.707, 5.83], [6.307, 1.23, 8.263], [0.181, 9.492, 7.415], [2.399, 8.903, 10.748], [4.823, 1.177, 11.828], [9.354, 8.141, 9.141], [4.484, 6.262, 10.281], [7.352, 5.073, 9.169], [5.132, 10.328, 6.086], [1.966, 7.208, 14.707], [1.743, 5.409, 5.886], [5.978, 4.854, 8.328], [2.51, 4.603, 10.715], [0.517, 6.892, 7.693], [3.43, 1.763, 9.6], [2.028, 6.827, 13.15], [0.481, 6.482, 6.119], [0.49, 7.967, 5.333], [2.345, 2.781, 5.401], [3.814, 0.568, 5.541], [5.952, 8.425, 10.69], [1.2, 8.78, 9.709], [0.198, 3.789, 11.873], [2.765, 4.144, 6.256], [6.256, 7.944, 6.761], [7.512, 4.054, 10.368], [2.017, 7.989, 12.03], [8.501, 5.274, 7.998], [6.248, 5.117, 14.289], [6.557, 0.323, 5.423], [7.849, 10.387, 6.354], [6.943, 8.623, 11.935], [0.533, 6.013, 13.141], [1.267, 0.123, 5.229], [1.063, 2.694, 9.614], [5.297, 0.058, 7.712], [2.272, 2.344, 8.572], [1.971, 1.234, 7.442], [5.749, 4.013, 6.937], [7.004, 6.656, 6.142], [8.799, 7.24, 10.319], [9.997, 2.259, 22.336], [6.081, 2.7, 13.99], [4.673, 3.51, 18.434], [0.775, 5.608, 18.681], [10.118, 3.779, 18.483], [3.599, 4.008, 22.763], [2.156, 7.506, 21.241], [4.747, 5.756, 22.329], [3.236, 4.096, 17.196], [7.099, 9.191, 16.948], [4.171, 8.585, 18.064], [9.995, 5.758, 22.345], [5.997, 5.757, 20.744], [6.039, 0.506, 22.71], [0.967, 2.246, 18.56], [2.08, 4.054, 19.098], [8.847, 7.509, 22.771], [8.702, 7.31, 15.453], [8.85, 0.515, 22.771], [2.035, 0.534, 19.162], [8.848, 4.007, 22.766], [4.746, 9.254, 22.335], [1.057, 9.384, 18.464], [0.746, 9.252, 20.759], [9.627, 4.273, 15.608], [6.894, 3.93, 12.355], [1.849, 2.672, 16.83], [0.79, 4.01, 22.709], [6.97, 7.574, 19.073], [8.636, 0.529, 15.429], [8.207, 2.204, 17.635], [3.274, 9.255, 20.947], [9.562, 6.079, 17.787], [1.8, 8.944, 16.751], [3.218, 7.523, 16.627], [8.526, 2.26, 20.947], [0.79, 0.508, 22.709], [7.412, 7.508, 21.238], [7.026, 5.978, 16.914], [3.598, 7.506, 22.762], [9.998, 9.258, 22.346], [8.292, 7.588, 17.513], [8.525, 9.26, 20.96], [3.271, 5.757, 20.946], [8.618, 0.274, 17.338], [0.753, 2.257, 20.754], [4.88, 7.674, 15.51], [7.294, 0.429, 19.156], [0.745, 5.761, 20.757], [3.277, 2.255, 20.952], [6.04, 4.013, 22.71], [6.26, 2.268, 18.46], [3.599, 0.504, 22.766], [5.794, 9.46, 18.553], [5.369, 0.725, 17.55], [6.541, 3.463, 16.479], [4.02, 5.953, 17.668], [7.413, 0.509, 21.243], [1.631, 7.46, 19.072], [8.524, 5.76, 20.956], [6.038, 7.503, 22.705], [6.611, 6.91, 15.001], [7.41, 4.01, 21.237], [8.469, 4.201, 17.263], [4.746, 2.257, 22.342], [6.519, 8.009, 13.347], [6.0, 2.263, 20.759], [7.26, 4.147, 19.078], [0.789, 7.509, 22.719], [6.0, 9.253, 20.752], [2.161, 4.006, 21.237], [2.162, 0.505, 21.238], [9.577, 8.985, 18.129], [6.148, 0.243, 14.811], [0.167, 1.958, 14.854], [0.044, 0.744, 17.592], [8.567, 5.02, 12.837], [7.456, 2.09, 12.019], [0.039, 6.161, 15.374], [5.017, 4.216, 11.754], [5.754, 5.614, 18.653]]}, "structure_after_r2SCAN": {"cell_angstrom": [10.5, 10.5, 28.0], "elements": "Si O O O O O O Si O Si O O Si O Si Si O O O O O O O Si O Si Si Si O Si O O Si O Si O O O Si Si O O O O O O Si Si O O O O O O Si Si O O O O O Si Si O O O O Si O Si O Si Hf O O Hf O O Hf Hf Hf O O Hf O O Hf O O O O O O Hf Hf O O Hf O O O O O O O O Hf O O Hf O O Hf Hf O O Hf O O O O O O Hf O Hf O O O Hf O O O Hf Hf Hf Hf O O O O O Hf Hf O Ba Ba O O O In O In", "tags": "111010101010111010011001010101100011111010010110000111001101001101000001211112221112221121212212111211121112221221221211222121111212212121212222111111111", "positions_angstrom": [[5.734, 4.143, 15.178], [2.534, 10.502, 11.282], [1.704, 6.241, 16.858], [4.388, 4.452, 6.114], [3.684, 8.778, 9.725], [7.135, 4.186, 6.047], [2.421, 2.447, 11.922], [8.097, 5.47, 6.422], [4.183, 4.379, 15.523], [2.338, 1.19, 5.858], [6.457, 1.208, 9.833], [5.652, 2.505, 7.491], [4.977, 7.817, 9.64], [7.403, 6.586, 9.87], [10.024, 5.372, 12.142], [0.326, 8.301, 8.483], [8.467, 8.256, 11.559], [5.387, 7.601, 8.092], [7.51, 8.94, 7.025], [6.972, 10.34, 12.166], [3.258, 6.005, 12.813], [2.685, 3.723, 7.826], [7.8, 0.941, 7.616], [1.57, 3.505, 11.007], [9.202, 10.196, 5.47], [6.42, 1.169, 11.425], [0.176, 9.542, 5.801], [3.868, 5.395, 11.412], [9.549, 5.746, 5.722], [3.368, 1.37, 11.135], [9.916, 6.209, 10.766], [5.148, 8.707, 5.83], [6.307, 1.23, 8.263], [0.181, 9.492, 7.415], [2.43, 9.011, 10.691], [4.823, 1.245, 11.829], [9.342, 8.171, 9.105], [4.488, 6.481, 10.397], [7.348, 5.104, 9.175], [5.132, 10.328, 6.086], [1.969, 7.562, 14.664], [1.743, 5.409, 5.886], [5.978, 4.854, 8.328], [2.557, 4.74, 10.678], [0.517, 6.892, 7.693], [3.47, 1.811, 9.567], [2.047, 7.013, 13.155], [0.481, 6.482, 6.119], [0.49, 7.967, 5.333], [2.345, 2.781, 5.401], [3.814, 0.568, 5.541], [6.042, 8.639, 10.539], [1.216, 8.759, 9.698], [0.3, 3.952, 11.899], [2.765, 4.144, 6.256], [6.256, 7.944, 6.761], [7.511, 4.122, 10.405], [2.126, 8.114, 11.991], [8.501, 5.274, 7.998], [6.313, 5.426, 14.289], [6.557, 0.323, 5.423], [7.849, 10.387, 6.354], [6.96, 8.76, 11.855], [0.543, 6.229, 13.148], [1.267, 0.123, 5.229], [1.097, 2.753, 9.636], [5.297, 0.058, 7.712], [2.272, 2.344, 8.572], [1.971, 1.234, 7.442], [5.749, 4.013, 6.937], [7.004, 6.656, 6.142], [8.791, 7.296, 10.302], [10.014, 2.844, 22.367], [6.044, 3.003, 14.098], [4.704, 4.078, 18.474], [0.797, 6.188, 18.714], [10.146, 4.376, 18.546], [3.616, 4.593, 22.794], [2.174, 8.092, 21.272], [4.765, 6.341, 22.36], [3.256, 4.633, 17.247], [7.111, 9.764, 16.997], [4.222, 9.136, 18.009], [10.013, 6.344, 22.376], [6.014, 6.342, 20.775], [6.056, 1.091, 22.741], [0.97, 2.81, 18.599], [2.101, 4.624, 19.13], [8.865, 8.095, 22.802], [8.654, 7.801, 15.416], [8.868, 1.1, 22.802], [2.046, 1.104, 19.184], [8.866, 4.592, 22.797], [4.763, 9.839, 22.366], [1.084, 9.947, 18.454], [0.764, 9.837, 20.79], [9.632, 4.809, 15.668], [6.892, 4.103, 12.398], [1.859, 3.221, 16.876], [0.808, 4.595, 22.74], [7.0, 8.139, 19.082], [8.615, 1.073, 15.5], [8.283, 2.761, 17.742], [3.292, 9.84, 20.978], [9.595, 6.665, 17.783], [1.814, 9.452, 16.733], [3.244, 8.032, 16.635], [8.544, 2.845, 20.978], [0.808, 1.094, 22.74], [7.43, 8.094, 21.268], [7.031, 6.486, 16.936], [3.616, 8.092, 22.792], [10.015, 9.843, 22.377], [8.288, 8.146, 17.483], [8.543, 9.846, 20.991], [3.288, 6.342, 20.977], [8.632, 0.83, 17.4], [0.771, 2.843, 20.784], [4.914, 8.103, 15.489], [7.309, 0.987, 19.19], [0.762, 6.346, 20.788], [3.295, 2.841, 20.983], [6.057, 4.598, 22.74], [6.283, 2.824, 18.495], [3.617, 1.09, 22.796], [5.811, 10.021, 18.594], [5.384, 1.286, 17.598], [6.59, 3.928, 16.537], [4.019, 6.506, 17.723], [7.431, 1.095, 21.274], [1.671, 8.043, 19.088], [8.542, 6.345, 20.987], [6.056, 8.088, 22.736], [6.607, 7.241, 14.98], [7.428, 4.595, 21.268], [8.496, 4.746, 17.334], [4.763, 2.842, 22.373], [6.447, 8.073, 13.192], [6.017, 2.848, 20.79], [7.276, 4.722, 19.116], [0.807, 8.094, 22.75], [6.017, 9.838, 20.783], [2.178, 4.592, 21.268], [2.18, 1.091, 21.269], [9.608, 9.516, 18.107], [6.161, 0.564, 14.833], [0.136, 2.484, 14.931], [0.068, 1.299, 17.614], [8.632, 5.102, 12.85], [7.364, 2.23, 12.118], [0.045, 6.662, 15.408], [5.028, 4.375, 11.776], [5.77, 6.186, 18.69]]}, "run_times": ["melt and quench of 2 cells with the learned potential PET-MAD, 64 runs (153 atoms): 2,117 to 4,718 s each on 4 vCPUs (AMD EPYC, Intel Xeon).", "r²SCAN relaxation, 128 runs (153 atoms): 93 to 873 s each on 16 vCPUs (AMD EPYC, Intel Xeon).", "HSE06 single point, 4 runs (153 atoms): 339 to 853 s each on 16 vCPUs (AMD EPYC, Intel Xeon)."]}